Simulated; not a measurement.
{"formula": "InSb", "space_group": "F-43m", "property": "point defect", "of": {"defect": "interstitial In"}, "method": {"name": "r²SCAN+rVV10 supercell at one k-point, searched from several starting structures in PBEsol, corrected for its size, and set against HSE06's band edges, with the energies of the states that are stable or nearly so from a larger supercell of 128 atoms", "program": "VASP 6.6.1, with our DFT code for the band edges and the permittivity, and pydefect 0.10.1 for the correction", "known_error": "This sort of defect wasn't checked systematically, but donors' levels deeper than 0.1 eV were 0.4 eV from measured ones on average, and anion vacancies' 0.6 eV; formation energies were 0.5 eV off for Schottky and Frenkel pairs, nearly all in halides, and a like calculation of neutral oxygen vacancies was 0.8 eV off; those tests had no larger supercell."}, "notes": ["Charges from +3 to −1 were calculated, in a supercell of 54 atoms whose images lie 13.8 Å apart. There, at one mean-value k-point, away from Γ, VASP relaxed eleven defect structures with PBEsol, and then, with r²SCAN+rVV10, the best at each charge that the defect held. A relaxation stops, often at its first step in the second functional, once it is predicted to gain under 4 meV more in the first or 8 meV in the second, and that gain is counted. One that runs out of steps may have up to 50 meV left. The size correction (after Kumagai and Oba) uses a static permittivity of 16.0, from our DFT code's perturbation theory with r²SCAN. That functional gives this crystal a direct gap of only 0.12 eV, so the permittivity is a rough one, from a coarse k-mesh that avoids the points of high symmetry.", "The remaining notes are on the crystal's structure and ground state.", "With spin–orbit coupling a gap in r²SCAN+rVV10 is usually too narrow, so it needn't be nearer the real one than the gap without."], "caution": "Some of these results are doubtful; see the notes after them.", "structure": {"cell": {"a": 6.521}, "sites": [["In", "4a", 0, 0, 0], ["Sb", "4c", 0.25, 0.25, 0.25]], "relaxed_in": "r²SCAN+rVV10", "starting_structure": "a measured one from the Crystallography Open Database"}, "values": {"host_band_gap_eV": 0.36, "stable_charges": [1, 0], "transition_levels": [{"charges": "+1/0", "above_valence_band_eV": 0.36, "below_conduction_band_eV": 0.0, "kind": "shallow donor"}], "formation_energy_with_fermi_level_at_valence_band_top_eV": {"+1": 1.07, "0": 1.43}, "formation_energy_with_fermi_level_in_mid_gap_eV": 1.25, "growth_for_these_energies": {"favours_the_defect": "most", "chemical_potentials_from_elements_at_0_K_eV": {"In": 0.0}, "in_equilibrium_with": ["elemental In"]}, "opposite_growth": {"chemical_potentials_from_elements_at_0_K_eV": {"In": -0.4}, "in_equilibrium_with": ["elemental Sb"], "adds_to_formation_energy_eV": 0.4}}, "ground_state": {"method": "r²SCAN+rVV10", "program": "our DFT code", "energy_above_hull_meV_per_atom": 0, "magnetic_order": "none"}, "notes_on_the_results": {"notes": ["Aligned by the mean electrostatic potential, HSE06's valence-band top lies 0.13 eV below r²SCAN+rVV10's, and its conduction-band bottom 0.13 eV above r²SCAN+rVV10's, whose gap is 0.11 eV with the supercell's settings. Spin–orbit coupling is left out, and may narrow that gap by up to a few tenths of an eV. Unless it is said below, a deep level stays put while those edges move, so its depth changes by that edge's shift.", "With r²SCAN+rVV10, VASP also relaxed the states that are stable or nearly so in a larger supercell, of 128 atoms whose images lie 18.4 Å apart, and corrected them likewise. That changed their energies by −0.02 eV at +1. The results include those changes, while the structures and any other state's energy are the first cell's. Counting from the valence-band top, the first cell alone gave (+1/0) shallow, under 0.01 eV from the conduction-band bottom by a hydrogen-like model.", "The level (+1/0) is shallow: no deeper state of its electron was found by a search that began in PBEsol, and a hydrogen-like model with a calculated band mass of 0.045 free-electron masses binds it by under 0.01 eV.", "At a charge of +1, it has 4 In at 3.02 to 3.06 Å and 6 Sb at 3.25 to 3.29 Å.", "With the Fermi level at the valence-band top, the formation energy is 3.77 eV at a charge of −1. By these runs that charge is never stable, and in a larger cell the defect may not keep it.", "With so narrow a gap in r²SCAN the bands are far from parabolic, so the band mass is rough, and so is a shallow level's depth. Only the nearest neighbours are listed, so longer bonds may be left out.", "The remaining notes are on the crystal's structure and ground state.", "In r²SCAN+rVV10, a gap as narrow as this crystal's is often half the real one, or less."]}, "run_times": {"this_property": ["Our DFT code, r²SCAN single point, 2 runs (2 atoms): 3 s (8×8×8 k-mesh) and 7 s (5×5×5 k-mesh) on 4 vCPUs (Intel Xeon).", "Our DFT code, r²SCAN single point with band energies, 4 runs (2 atoms, 7×7×7 k-mesh): from 4 s (bands at 4 k-points) to 12 s (bands at 2 k-points) on 4 vCPUs (Intel Xeon), summing to 30 s.", "Our DFT code, HSE06 single point (2 atoms, 6×6×6 k-mesh): 5 s on 16 vCPUs (Intel Xeon).", "Our DFT code, HSE06 single point with band energies, 3 runs (2 atoms, 6×6×6 k-mesh, bands at 2 k-points): 9 to 46 s each on 16 vCPUs (Intel Xeon), summing to 65 s.", "Our DFT code, r²SCAN DFPT permittivity and Born charges with their ground state (2 atoms, 5×5×5 k-mesh): 37 s on 4 vCPUs (Intel Xeon).", "Our DFT code, r²SCAN DFPT Γ-point phonons with their ground state (2 atoms, 5×5×5 k-mesh): 40 s on 4 vCPUs (Intel Xeon).", "pydefect, finite-size charge corrections, 13 runs: 2 to 3 s each on 4 vCPUs (AMD EPYC), summing to 28 s.", "Its runs, timed or not, include those on the perfect crystal, and any on an element, but not those behind its hull of competing phases."]}}